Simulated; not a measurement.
{"property": "capture of carriers at a defect's level", "host": "Hf₀.₅Zr₀.₅O₂ in hafnia's polar orthorhombic form, with Hf and Zr in alternate (001) planes", "formula": "HfZrO4", "space_group": "Pc", "defect": "Ga on a site of Hf next to Sr on a site of Hf", "symbol": "Ga_Hf–Sr_Hf", "level": "(-2/-3)", "series": ["Capture at the levels of Ga_Hf–Sr_Hf in Hf₀.₅Zr₀.₅O₂ in hafnia's polar orthorhombic form, with Hf and Zr in alternate (001) planes", "Capture at the (-2/-3) level of Ga_Hf in Hf₀.₅Zr₀.₅O₂ in hafnia's polar orthorhombic form, with Hf and Zr in alternate (001) planes, alone and with a neighbouring defect", "Capture at the (-2/-3) level of Sr_Hf in Hf₀.₅Zr₀.₅O₂ in hafnia's polar orthorhombic form, with Hf and Zr in alternate (001) planes, alone and with a neighbouring defect"], "method": "Every value is calculated by DFT, and not measured, in our plane-wave PAW DFT code. Each is under its method's name: the screened hybrid HSE06; DD-r²SCAN, which is r²SCAN with a share of 1/ε∞ = 0.205 of unscreened exact exchange; the middle-range hybrid HISS; or plain r²SCAN, whose gap is too narrow. The cell has 144 sites, on r²SCAN's lattice, with one mean-value k-point and smooth cutoffs centred on 510 eV (HSE06 and HISS) and 540 eV (DD-r²SCAN and r²SCAN). Each charge's start came from a search of many sites, shapes and spins in r²SCAN and HSE06, on an earlier build. HSE06 relaxed those starts. To find two states that a downhill path joins, one charge's structure is then given the other charge and relaxed. Each method relaxed both states at those spins, and followed each along the line through the minima, with closed shells kept unpolarised. Lower electronic states were searched for at both minima's structures, and not at the other points. The points take a looser SCF tolerance than the default, which moved a test's energy by under 0.2 meV. Where the carrier leaves its orbital on the defect, the difference of the two curves is extended as a straight line. Levels have Kumagai and Oba's correction (Phys. Rev. B 89, 195205), and count from that method's own band edges. The ions beyond the cell are added, as a second vibration that a point charge displaces, to the relaxation energies, Huang–Rhys factors, light, barriers and cross-sections. Cross-sections follow Alkauskas, Yan and Van de Walle (Phys. Rev. B 90, 075202), on each method's anharmonic curves. All take HSE06's electron–phonon coupling with the bands within 26 meV of the edge, uncorrected for the cell's charge, and a point charge's Sommerfeld factor at HSE06's harmonic mean mass. That analysis is by our own code. There is no spin–orbit coupling, dispersion term, vibrational entropy or narrowing of the gap by vibrations.", "lab_check": {"result": "This kind missed most of the marks that were set before it was compared with measurements. Only its levels passed. The figures are HSE06's, mostly for Si, Ge and GaN, and no gate oxide or silicon nitride was checked.", "levels": "Passed in HSE06 and DD-r²SCAN, and missed in the other two. 55 of 57 were found, and missed by 0.13 eV on average (10% of the gap), and by up to 0.67. DD-r²SCAN's missed by 0.13, HISS's by 0.18 and r²SCAN's by 0.28. Differences within a host missed by 0.14 eV, which is 90% of their mean size, though those over 0.2 eV had the right sign in 93% of pairs. The only three in oxides (Ga₂O₃ and ZnO) were all about 0.4 eV too shallow (34 to 71% of their depth). HSE06's gaps of GaN and AlN are 8% too narrow, and the other hybrids' 5 to 16% too wide. Oxides' gaps may be further off.", "relaxation_energies": "Missed. 20 were too large by 0.17 eV on average (53% of the measured mean), as an offset and not a factor, and the other hybrids' were larger still. In GaN about 0.07 eV of that comes from how the measured ones are defined. Changes within a host were good to 28%, and those over 0.1 eV had the right sign in 96% of pairs. Ten phonon energies were 37% too low, largely as they leave out the ions beyond the cell.", "light": "Missed. All 16 energies were too low, by 0.45 eV on average (17%; DD-r²SCAN's missed by 12% and HISS's by 11%) and by up to 1.3 in ZnO, though changes over 0.2 eV within a host all had the right sign. Ten widths in GaN were within 11% on average, but their order was unreliable.", "cross_sections": "Missed badly. 30 of 44 got a value. The 16 that release under three times their relaxation energy were off by a median factor of 10, and by up to 10⁵. The other 14 were off by a median factor of about 6,000, and by up to 10¹⁰ or more, nearly all too low, as were all 7 at attractive centres.", "barriers": "Missed. The cross-sections' own had a value for only 11, which missed by 0.02 eV on average, or as much as their size. Of the 16 classical barriers on the curves, 8 were under 0.1 eV, and the rest were 0.12 to 2.3 eV. So a high barrier or a small cross-section here doesn't show that the real capture is slow."}, "known_error": "A random sample, of 69 levels of 25 defects, was repeated in HSE06 in a cell about twice as large, at one k-point. In gaps over 2 eV the levels moved by 0.3% of the gap on average, the relaxation energies by 1.5% of their mean and the barriers by 5% of theirs. In narrower gaps those were 1.3%, 7% and 27%, the last mostly in a few cases. Cross-sections typically moved under twofold, but at worst by over 10⁵ (in Ge). By the later, fuller set of those repeats, about one in nine distances between the minima, and one in seven Huang–Rhys factors, moved by 10% or more. Searching 26 crossings in all coordinates changed their barriers by about 20% of their mean, and lowered 5 by over 0.1 eV. In a small cell, VASP's HSE06 repeated 172 sums of the two relaxation energies to 0.3% of their mean in the wider gaps, and to 0.5% in the narrower. In one more it ended in another electronic state, and was 55% higher. A barrier that rests on an extended curve is rough. Searching 61 defects again, with three times the random moves, found a lower state at 7 of their 183 stable charges (4%).", "definitions": "Q is the mass-weighted distance along the straight line from the higher charge's minimum (x = 0) to the lower's (x = 1). A charge's relaxation energy is its energy at the other's structure above its own minimum. Its phonon energy is from the cell's curvature along Q about that minimum, and its Huang–Rhys factor counts the phonons in its relaxation. A barrier on the curves is the least classical energy at which the two states meet, with the carrier at its band's edge. Tunnelling or a crossing off the line can make a real activation energy far lower, and a repulsive centre's field adds to it. Marcus's is (released − λ)²/4λ, for the mean relaxation energy λ, where the two are within twofold. A capture is inverted if it releases more than the final charge's relaxation energy. Light's energies are vertical ones, between the level and that band's edge. They're given where they lie in the gap and both charges keep the carrier on the defect, and don't show that it glows. A width is at half height, for a Gaussian. It takes one vibration along the line for all those in the cell, and so is narrower than they would give wherever soft and stiff ones both take part. A cross-section is for direct capture by many phonons alone, into one final structure, and is the coefficient over √(3kT/m), with the density-of-states mass. It leaves out capture through excited or hydrogen-like states, other vibrations, Auger capture and light, so a real one can be far larger. The carrier is taken to be in its band, though many oxides trap holes by themselves. A host's atom between the sites, with an empty site beside it, has sometimes just swung aside by about 1 Å, with its bonds whole. A small v is a vacancy.", "notes_with_values_in_HSE06_unless_they_name_another_method": ["In this host HSE06 traps a hole with no defect, about 0.35 eV from its band's edge. So a defect binds one only by as much as its level is deeper than that.", "Some of these results are doubtful; see the notes after them."], "band_gap_eV": {"HSE06": 5.62, "DD-r²SCAN": 6.33, "HISS": 6.49, "r²SCAN": 4.47}, "level_above_valence_band_eV": {"HSE06": 1.51, "DD-r²SCAN": 1.89, "HISS": 1.99, "r²SCAN": 0.84}, "distance_between_the_minima_u½Å": {"HSE06": 2.84, "DD-r²SCAN": 2.86, "HISS": 2.86, "r²SCAN": 2.74}, "longest_move_of_an_atom_Å": {"HSE06": 0.24, "DD-r²SCAN": 0.24, "HISS": 0.24, "r²SCAN": 0.22}, "part_of_each_relaxation_energy_from_ions_beyond_the_cell_eV": 0.29, "states": [{"charge": -2, "net_spin_μB": 1, "structure_in_HSE06": "One Ga lies 0.42 Å from a 7-fold site of Hf, with 5 O at 1.88 to 2.44 Å. One Sr lies on a 7-fold site of Hf, with 8 O at 2.34 to 3.01 Å. Those two atoms are 3.49 Å apart.", "relaxation_is_a_rough_one_from_an_extended_curve_in": "r²SCAN", "relaxation_energy_eV": {"HSE06": 1.29, "DD-r²SCAN": 1.37, "HISS": 1.53, "r²SCAN": 0.93}, "phonon_energy_meV": {"HSE06": 37, "DD-r²SCAN": 38, "HISS": 40, "r²SCAN": 33}, "Huang_Rhys_factor": {"HSE06": 30.0, "DD-r²SCAN": 32.0, "HISS": 35.0, "r²SCAN": 23.0}}, {"charge": -3, "net_spin_μB": 0, "structure_in_HSE06": "One Ga lies 0.37 Å from a 7-fold site of Hf, with 5 O at 1.88 to 2.30 Å. One Sr lies on a 7-fold site of Hf, with 8 O at 2.33 to 3.08 Å. Those two atoms are 3.47 Å apart.", "relaxation_energy_eV": {"HSE06": 1.75, "DD-r²SCAN": 1.8, "HISS": 1.92, "r²SCAN": 1.52}, "phonon_energy_meV": {"HSE06": 37, "DD-r²SCAN": 37, "HISS": 39, "r²SCAN": 36}, "Huang_Rhys_factor": {"HSE06": 43.0, "DD-r²SCAN": 44.0, "HISS": 46.0, "r²SCAN": 38.0}}], "electron_capture": {"reaction": "Ga_Hf–Sr_Hf(-2) + e⁻ → Ga_Hf–Sr_Hf(-3)", "centre": "repulsive", "energy_released_eV": {"HSE06": 4.1, "DD-r²SCAN": 4.44, "HISS": 4.5, "r²SCAN": 3.62}, "Marcus's_barrier_eV": {"HSE06": 1.1, "DD-r²SCAN": 1.29, "HISS": 1.12, "r²SCAN": 1.17}, "emitted_light_eV": {"HSE06": 2.35, "DD-r²SCAN": 2.65, "HISS": 2.58, "r²SCAN": 2.1}, "its_width_at_0_K_eV": {"HSE06": 0.71, "DD-r²SCAN": 0.72, "HISS": 0.75, "r²SCAN": 0.66}, "absorbed_light_that_frees_the_carrier_eV": {"HSE06": 5.4, "DD-r²SCAN": 5.81, "HISS": 6.04}, "direct_multiphonon_cross_section_at_300_K_cm²": {"HSE06": "under 1e-24", "DD-r²SCAN": "under 1e-24", "HISS": "under 1e-24", "r²SCAN": "under 1e-24"}, "in_HSE06": {"coupling_eV_per_u½Å": 0.016, "coupling_taken_at": "Ga_Hf–Sr_Hf(-3)", "Sommerfeld_factor_at_300_K": 0.0004}}, "hole_capture": {"reaction": "Ga_Hf–Sr_Hf(-3) + h⁺ → Ga_Hf–Sr_Hf(-2)", "centre": "attractive", "energy_released_eV": {"HSE06": 1.51, "DD-r²SCAN": 1.89, "HISS": 1.99, "r²SCAN": 0.84}, "barrier_rests_on_an_extended_curve_in": "HSE06, DD-r²SCAN, HISS and r²SCAN", "barrier_on_the_curves_eV": {"HSE06": 0.02, "DD-r²SCAN": 0.08, "HISS": 0.05, "r²SCAN": 0.0}, "Marcus's_barrier_eV": {"HSE06": 0.0, "DD-r²SCAN": 0.01, "HISS": 0.01, "r²SCAN": 0.03}, "emitted_light_eV": {"HSE06": 0.22, "DD-r²SCAN": 0.52, "HISS": 0.46}, "absorbed_light_that_frees_the_carrier_eV": {"HSE06": 3.26, "DD-r²SCAN": 3.68, "HISS": 3.91, "r²SCAN": 2.36}, "doubts_on_the_cross_section": "A value over 1.7e-14 cm² passes what s-wave scattering allows at 300 K, so it only shows that the capture is very fast.", "direct_multiphonon_cross_section_at_300_K_cm²": {"HSE06": 9.7e-13, "DD-r²SCAN": 2.1e-13, "HISS": 3.8e-13, "r²SCAN": 1.3e-12}, "its_range_among_the_hybrids_in_decades": 0.7, "in_HSE06": {"coupling_eV_per_u½Å": 0.042, "coupling_taken_at": "Ga_Hf–Sr_Hf(-2)", "Sommerfeld_factor_at_300_K": 27.0, "coefficient_at_300_K_cm³_per_s": 7.2e-06, "cross_section_cm²": {"150 K": 1.8e-12, "450 K": 6.6e-13}, "its_activation_energy_near_300_K_eV": -0.02}}, "agreement_between_methods": {"the_level_lies": {"in the gap's lower half": "HSE06, DD-r²SCAN, HISS and r²SCAN"}, "the_lower_barrier_on_the_curves_is": {"the hole's": "HSE06, DD-r²SCAN, HISS and r²SCAN"}, "the_electron's_capture_is": {"inverted": "HSE06, DD-r²SCAN, HISS and r²SCAN"}, "the_hole's_capture_is": {"inverted": "HSE06, DD-r²SCAN and HISS", "not inverted": "r²SCAN"}, "range_of_λ_among_the_hybrids_as_percent_of_its_mean": 13}, "atoms_in_HSE06": {"orbital_that_takes_the_carrier": "By Löwdin's projections at x = 0.5 and one k-point, which can make like atoms differ, it has 42% on O4 (mostly p) and 39% on O13 (mostly p), and 3% on the half of the atoms that is furthest from the defect.", "bonds_and_near_distances_that_change_most_Å_from_-2_to_-3": ["O4–O13 2.07 → 2.48", "Zr1–O15 2.218 → 2.382", "O8–Ga1 2.436 → 2.298", "Zr1–O4 2.122 → 1.987", "Zr2–O13 2.126 → 2.002", "O4–Sr1 2.467 → 2.347", "O3–Sr1 3.011 → 3.080"], "columns": "atom | place at x = 0, in Å from the defect's middle | move to x = 1, in Å | moments at x = 0 and 1, in μB | Bader charges likewise", "nearest_atoms": ["Ga1 | -1.32 -1.13 0.14 | 0.11 0.00 -0.02 | 0.00 0.00 | 2.02 2.01", "Sr1 | 1.32 1.13 -0.14 | 0.03 0.06 0.01 | 0.02 0.00 | 1.60 1.59", "O1 | -2.02 0.35 -0.79 | -0.04 -0.01 0.01 | 0.00 0.00 | -1.37 -1.37", "O2 | -2.51 -2.29 1.06 | 0.01 0.03 -0.02 | 0.00 0.00 | -1.36 -1.36", "O3 | -0.58 -0.30 1.69 | -0.01 0.00 0.04 | 0.00 0.00 | -1.38 -1.38", "O4 | 0.29 -0.99 -0.87 | 0.02 0.23 -0.05 | 0.48 0.00 | -1.06 -1.34", "O5 | -0.05 2.44 1.21 | -0.01 0.01 0.01 | 0.00 0.00 | -1.37 -1.37", "O6 | 3.34 0.21 -0.99 | 0.02 0.01 0.01 | 0.00 0.00 | -1.37 -1.36", "O7 | 2.07 0.26 1.98 | 0.00 0.02 0.02 | 0.00 0.00 | -1.35 -1.35", "O8 | 0.10 -2.81 1.19 | -0.02 0.06 -0.07 | 0.00 0.00 | -1.37 -1.38", "O9 | -0.23 2.45 -1.50 | -0.01 0.02 0.01 | 0.00 0.00 | -1.38 -1.38", "O10 | 2.65 2.80 -1.49 | 0.01 0.02 0.00 | 0.00 0.00 | -1.39 -1.39", "O11 | 2.76 2.73 1.19 | 0.02 0.02 0.02 | 0.00 0.00 | -1.37 -1.38", "O12 | -2.81 -2.45 -1.49 | 0.00 -0.02 -0.02 | 0.00 0.00 | -1.36 -1.36", "O13 | 0.07 -2.95 -1.51 | 0.04 -0.18 -0.10 | 0.43 0.00 | -1.09 -1.34", "Zr1 | 1.14 -1.45 -2.76 | -0.09 0.01 0.13 | 0.00 0.00 | 2.72 2.71", "Zr2 | -1.54 -3.72 -2.68 | 0.04 0.00 0.01 | 0.02 0.00 | 2.73 2.72", "O14 | 0.61 -5.43 -0.82 | 0.04 -0.10 0.06 | 0.03 0.00 | -1.37 -1.38", "O15 | 2.75 -2.37 -3.98 | 0.02 -0.03 0.00 | 0.00 0.00 | -1.39 -1.39"]}, "curves_in_HSE06": {"columns": "x | Q in u½Å | the cell's energy in eV above its own minimum, of Ga_Hf–Sr_Hf(-2) | of Ga_Hf–Sr_Hf(-3). Brackets mark a point that the curve leaves out, as one charge's electrons are changing their state there or before it, and a dash one that wasn't obtained.", "points": ["-1.20 | -3.41 | 2.618 | (7.506)", "-0.92 | -2.61 | 1.430 | (5.920)", "-0.63 | -1.80 | 0.628 | 4.202", "-0.34 | -0.96 | 0.166 | 2.724", "0.00 | 0.00 | 0.000 | 1.464", "0.25 | 0.71 | 0.079 | 0.801", "0.50 | 1.42 | 0.298 | 0.347", "0.75 | 2.13 | 0.626 | 0.085", "1.00 | 2.84 | 1.007 | 0.000", "1.32 | 3.75 | (1.343) | 0.132", "1.68 | 4.79 | – | 0.589", "2.07 | 5.88 | – | 1.388", "2.48 | 7.05 | – | 2.585"]}, "host_crystal": {"primitive_cell_Å": ["0.0000 5.0511 0.0000", "-0.0077 0.0000 5.0781", "5.2654 0.0000 -0.0080"], "supercell_matrix": [[-2, 1, -1], [1, -2, -1], [-1, -2, 1]], "nearest_image_Å": 12.5, "means_over_directions_in_r²SCAN": {"optical_permittivity": 4.88, "static_permittivity": 23.6, "mean_longitudinal_optical_phonon_meV": 83}, "masses_of_one_band_and_valley_in_HSE06": {"electron": {"density_of_states": 1.8, "harmonic_mean": 1.8}, "hole": {"density_of_states": 2.5, "harmonic_mean": 1.7}}}, "notes_on_the_results": {"notes_with_values_in_HSE06_unless_they_name_another_method": ["Ga_Hf–Sr_Hf(-2) is never the lowest charge (a negative U), by at least 0.31 eV: -1 and -3 are equal at 1.83 eV from the valence band's edge."]}, "run_times": ["HSE06 relaxation and search for lower electronic states in our DFT code, 3 runs (144 atoms): 29 to 31 s each on one H100.", "HSE06 in our DFT code: both charges' relaxations, the points of both curves, and the searches for lower electronic states (144 atoms): 243 s on one H100.", "HSE06 relaxation of the perfect supercell, and band edges in the primitive cell, in our DFT code (144 atoms): 24 s on one H200.", "HSE06 electron–phonon couplings with the band edges in our DFT code (144 atoms): 133 s on one H100.", "DD-r²SCAN in our DFT code: both charges' relaxations, the points of both curves, and the searches for lower electronic states (144 atoms): 257 s on one H100.", "DD-r²SCAN relaxation of the perfect supercell, and band edges in the primitive cell, in our DFT code (144 atoms): 24 s on one H200.", "HISS in our DFT code: both charges' relaxations, the points of both curves, and the searches for lower electronic states (144 atoms): 307 s on one H100.", "HISS relaxation of the perfect supercell, and band edges in the primitive cell, in our DFT code (144 atoms): 34 s on one H200.", "r²SCAN in our DFT code: both charges' relaxations, the points of both curves, and the searches for lower electronic states (144 atoms): 916 s on 32 vCPUs (Intel Xeon 6975P-C).", "r²SCAN relaxation of the perfect supercell, and band edges in the primitive cell, in our DFT code (144 atoms): 17 s on 32 vCPUs (AMD EPYC)."]}